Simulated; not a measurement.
{"formula": "RuPd2Pt8", "space_group": "C2/m", "property": "magnetocrystalline anisotropy and orbital moments", "method": {"name": "r²SCAN with spin–orbit coupling, in the projected form, by second variation, summed by tetrahedra", "program": "dft", "known_error": "On 20 ferromagnetic metals in our tests, given their measured structures and orders, it had the measured easy direction for 16 and the anisotropy constant within a factor of two for 10, but another order can reverse its sign. r²SCAN has no unique form for spins that can tilt. On 60 random magnets with small cells, in the DFT code but with smearing, older PAW data and coarser k-meshes, the spin–orbit part in its multicollinear form, which we trust less, differed from the projected form's by a median of 21%, and had the other sign for 6. In the projected form, second variation came within 10% of self-consistent runs for 56 of the 58 of those that had both."}, "notes": ["The anisotropy field is 2K/M, the magnetic hardness is √(K/μ₀M²), and the bound on the energy product is for a coercivity as large as that field.", "With so heavy an element, second variation can be a third off a self-consistent result.", "The anisotropy is for 0 K, and includes the dipolar energy. We haven't tested the orbital moments against measurements.", "An element's sites are numbered as they come in the structure.", "The remaining notes are on the crystal's structure and ground state.", "The magnetic orders were compared without spin–orbit coupling, which is strong on Ru, and can change which is lowest.", "r²SCAN can give a metal moments that are too large, or that the real one lacks, and can choose the wrong order."], "structure": {"cell": {"a": 14.176, "b": 3.919, "c": 6.217, "beta": 105.24}, "sites": [["Ru", "2a", 0, 0, 0], ["Pd", "4i", 0.2746, 0, 0.3668], ["Pt", "4i", 0.0899, 0, 0.4451], ["Pt", "4i", 0.1807, 0, 0.9099], ["Pt", "4i", 0.3657, 0, 0.824], ["Pt", "4i", 0.4549, 0, 0.2713]], "relaxed_in": "r²SCAN", "starting_structure": "a calculated one from the Alexandria database"}, "values": {"anisotropy_constant_MJ_per_m3": 0.53, "anisotropy_energy_meV_per_magnetic_atom": 0.55, "easy_axis": "[0.58 0 1]", "hard_axis": "[−0.27 0 1]", "direction_is_clear_of_the_k_point_error": true, "anisotropy_field_T": 3.8, "magnetic_hardness_parameter": 2.31, "bound_on_the_energy_product_kJ_per_m3": 25, "spin_magnetisation_T": 0.35, "orbital_moments_μB": {"spins along [0.58 0 1]": {"Ru": 0.068, "Pd": 0.004, "Pt1": 0.062, "Pt2": 0.087, "Pt3": 0.073, "Pt4": 0.05}, "spins along b": {"Ru": 0.08, "Pd": -0.005, "Pt1": 0.062, "Pt2": 0.073, "Pt3": 0.072, "Pt4": 0.063}}}, "ground_state": {"method": "r²SCAN", "program": "dft", "energy_above_hull_meV_per_atom": 11, "magnetic_order": "ferromagnetic"}, "notes_on_the_results": {"notes": ["Spin–orbit coupling is added to the collinear state by second variation. In r²SCAN the spin moments within atomic spheres are Ru 1.81, Pd 0.28, Pt1 0.29, Pt2 0.34, Pt3 0.38, Pt4 0.38 μB. The magnetic atoms are taken to be those of Ru.", "The easiest direction is [0.58 0 1]. Spins along b cost 0.55 meV per magnetic atom more, and along [−0.27 0 1], the hardest, 2.21. The barrier between the first two is K = 0.53 MJ/m³, to within about 0.14 from the k-points and how they are summed.", "In meV per magnetic atom, the energy along b less that along [0.58 0 1] is made of +0.283 from spin–orbit coupling in second variation with smearing, +0.271 from removing the smearing and −0.007 from the dipolar fields between the atoms (without a sample's shape). Half the change in each element's spin–orbit energy is Ru +0.232, Pd +0.230, Pt −0.141. That splits what two elements cause together equally between them, and would add up to the first part if second order were exact. The shares leave out what removing the smearing adds, so they are at best a rough guide to which element causes the anisotropy.", "Orbital moments are means over a site's atoms, projected on orthogonalised (Löwdin) atomic orbitals, in second variation, and positive where parallel to the atom's spin.", "The dipolar part is summed over the spin density of the run without spin–orbit coupling. It leaves out each atom's field on itself, taking an atom to be all the points that lie nearest to it.", "In its projected form, r²SCAN sees the spin density only along the direction that is being tested, so a tilt of the spins away from that direction has no exchange field.", "The finest k-mesh has 6,075 points. The directions' energies are summed on it by tetrahedra, which have no smearing but converge more slowly with the k-mesh. The density, the spin and orbital moments and the elements' shares have a Gaussian smearing of 0.1 eV. The PAW data and the cutoff, of 627 eV, are the defaults of the DFT code."]}, "run_times": {"this_property": ["r²SCAN single point (11 atoms, 225 k-points, spin-polarised): 31 s on 8 vCPUs (Intel Xeon).", "NumPy and SciPy, dipolar sum over the spin density: 4 s on 8 vCPUs (Intel Xeon).", "r²SCAN single point with force-theorem magnetic anisotropy, continued from the converged state, 2 runs (11 atoms, 225 k-points, spin-polarised): 4.8 min (1,800-point k-mesh for the non-self-consistent bands) and 14 min (6,075-point k-mesh for the non-self-consistent bands) on 8 vCPUs (Intel Xeon).", "Together these used 2.6 vCPU-hours."]}}